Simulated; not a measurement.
{"formula": "SrZrNi10", "space_group": "Pmmm", "property": "electric field gradients and quadrupole couplings", "method": {"name": "r²SCAN", "program": "our DFT code", "known_error": "In our tests on 74 crystals, none a known magnet or with a U, 83 quadrupole couplings lay typically 10% from the measured ones, but small ones can be far off, and in four salts with nearly degenerate d orbitals Fe's Mössbauer splittings were mostly 1.6 to 3 times too large."}, "notes": ["The gradients are for atoms at rest. Vzz is the tensor's principal value of largest size. A coupling is the size of eQVzz/h, for the isotope's tabulated quadrupole moment Q (Stone, IAEA, INDC(NDS)-0833, 2021). A site's number counts its element's sites in the structure's order.", "The gradients are those of the magnetic state, whose order, uneven filling of the orbitals or slight distortion can give a site a gradient or an asymmetry that the structure's symmetry forbids. Where it makes a site's atoms differ, the largest is given. An NQR line leaves out the hyperfine field of that order, which would split it.", "The remaining notes are on the crystal's structure and ground state.", "r²SCAN can give a metal moments that are too large, or that the real one lacks, and can choose the wrong order."], "caution": "Some of these results are doubtful; see the notes after them.", "structure": {"cell": {"a": 3.911, "b": 4.841, "c": 8.432}, "sites": [["Sr", "1a", 0, 0, 0], ["Zr", "1g", 0, 0.5, 0.5], ["Ni", "1d", 0.5, 0, 0.5], ["Ni", "1f", 0.5, 0.5, 0], ["Ni", "2q", 0, 0, 0.3446], ["Ni", "2r", 0, 0.5, 0.1847], ["Ni", "4v", 0.5, 0.2578, 0.2639]], "relaxed_in": "r²SCAN", "starting_structure": "a calculated one from the Alexandria database"}, "values": {"sites": {"Sr": {"Vzz_1e21_V_per_m2": 5.02, "asymmetry": 0.18, "isotope": "87Sr", "quadrupole_coupling_size_MHz": 37.0, "highest_NQR_line_MHz": 6.16}, "Zr": {"Vzz_1e21_V_per_m2": 9.11, "asymmetry": 0.2, "isotope": "91Zr", "quadrupole_coupling_size_MHz": 38.7, "highest_NQR_line_MHz": 11.5}, "Ni1": {"Vzz_1e21_V_per_m2": 1.14, "asymmetry": 0.97, "Vzz_axis": "along b", "isotope": "61Ni", "quadrupole_coupling_size_MHz": 4.46, "highest_NQR_line_MHz": 2.55}, "Ni2": {"Vzz_1e21_V_per_m2": -1.49, "asymmetry": 0.43, "Vzz_axis": "along c", "isotope": "61Ni", "quadrupole_coupling_size_MHz": 5.84, "highest_NQR_line_MHz": 3.01}, "Ni3": {"Vzz_1e21_V_per_m2": 1.16, "asymmetry": 0.74, "Vzz_axis": "along a", "isotope": "61Ni", "quadrupole_coupling_size_MHz": 4.52, "highest_NQR_line_MHz": 2.46}, "Ni4": {"Vzz_1e21_V_per_m2": 0.92, "asymmetry": 0.83, "Vzz_axis": "along c (towards a neighbouring Zr)", "isotope": "61Ni", "quadrupole_coupling_size_MHz": 3.61, "highest_NQR_line_MHz": 2.0}, "Ni5": {"Vzz_1e21_V_per_m2": -1.2, "asymmetry": 0.99, "isotope": "61Ni", "quadrupole_coupling_size_MHz": 4.7, "highest_NQR_line_MHz": 2.7}}}, "ground_state": {"method": "r²SCAN", "program": "our DFT code", "energy_above_hull_meV_per_atom": 38, "magnetic_order": "ferromagnetic"}, "notes_on_the_results": {"notes": ["At Ni1, a coarser mesh of k-points changes the gradient by 5%.", "By Löwdin's projections, Ni2's d orbitals hold 8.85 electrons, and dxy + dx²−y² − (dxz + dyz)/2 − dz² is +0.17, with z along the axis of Vzz; Ni3's d orbitals hold 8.86 electrons, and dxy + dx²−y² − (dxz + dyz)/2 − dz² is +0.18, with z along the axis of Vzz; Ni5's d orbitals hold 8.83 electrons, and dxy + dx²−y² − (dxz + dyz)/2 − dz² is +0.11, with z along the axis of Vzz. These counts move charge from anions to cations, so they compare only between sites with like neighbours, and to about 0.03 electron. A positive imbalance makes Vzz more positive, but uneven p orbitals, which aren't counted, often outweigh it.", "The gradient at Ni1, Ni2, Ni3, Ni4 and Ni5 is less sure than the known error says. In our repeats of gradients over 0.3 × 10²¹ V/m² that passed our other checks, our DFT code's and VASP's sizes differed by over a quarter at 17 of 48 sites of Ni and 12 of 44 of Ir, against 4% of all others.", "At Sr and Zr, a coarser mesh of k-points may change the gradient by up to a quarter, or by 0.04 × 10²¹ V/m² where it is small.", "Where the asymmetry is near 1, Vzz's sign and axis say little."]}, "run_times": {"this_property": ["Our DFT code, r²SCAN single point with electric field gradients, 2 runs (12 atoms, spin-polarised): 53 s (550 k-points) and 1.7 min (1,120 k-points) on 16 vCPUs (AMD EPYC).", "Our DFT code, r²SCAN single point (12 atoms, 550 k-points, spin-polarised): 61 s on 16 vCPUs (AMD EPYC).", "Together these used 58 vCPU-minutes."]}}